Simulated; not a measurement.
{"material": "amorphous Si₅₀Sc₂₆Sr₁₈Ta₆ oxynitride with 37% N", "family": "silicate, aluminate and oxynitride glasses", "design": {"Al": 0, "Mg": 0, "Sr": 18, "La": 0, "Y": 0, "Sc": 26, "Ta": 6, "Ti": 0, "nitrogen": 37}, "nominal_atomic_percent": {"Si": 20.4, "Sc": 10.61, "Sr": 7.34, "Ta": 2.45, "O": 37.3, "N": 21.91}, "method": "A learned potential (a NEP fitted to r²SCAN) cooled 16 melts of about 401 atoms from 3857 K at 7 K/ps in LAMMPS. Anions were kept from pairing in the melts, and any percentage of N in the name is of the anions. The densities and neighbours are the potential's, at 300 K, over the 16 that stayed amorphous. The mean coordination counts the anions around a cation, which lie within 2.75 Å of Sc, 2.1 Å of Si, 3.3 Å of Sr and 2.6 Å of Ta, or 0.1 Å more for nitrogen. The neighbours are counted in the same way. The rest are means over small cells, which the potential quenched faster. r²SCAN in the DFT code relaxed the atoms without spin, in a cell whose volume the potential had set, and HSE06 was run on the result. A gap lies between a cell's highest filled and lowest empty levels at Γ, so tail and defect states count. The formation energy is from the elements' crystals and O₂ and N₂ molecules, with no correction. The quench is many orders of magnitude faster than any real melt's, and the glass has no hydrogen or pores, so a deposited film may be denser or lighter. This composition may crystallise, unmix or lose nitrogen when it is really melted.", "check_against_measurements": {"summary": "This method's density was compared with 56 measurements on bulk silicate, aluminate and oxynitride glasses, of which 23 were new after the potential's last refit. It was 4% low on average and 11% low at worst, in the only glass with Ta, and a change between two glasses was off by 3.7% (root mean square). Only one glass had Ti, and every one with nitrogen also had Mg, Sr, Sc, Y or La. The number density is the same quantity over the known mean mass, so it has the same errors. No deposited film was compared, and nor was any gap, formation energy or coordination number.", "properties": {"density": {"bar": "met", "least_change_taken_as_resolved": "8%"}, "number density": {"bar": "met", "least_change_taken_as_resolved": "8%"}}}, "density_g_per_cm3": {"mean": 3.762, "standard_error": 0.011}, "atoms_per_nm3": {"mean": 74.546, "standard_error": 0.227}, "mean_coordination": {"mean": 5.06, "standard_error": 0.013}, "formation_energy_ev_per_atom": {"mean": -2.486, "standard_error": 0.011}, "r2scan_gap_ev": {"mean": 3.154, "standard_error": 0.101}, "hse06_gap_ev": {"mean": 4.098, "standard_error": 0.112}, "each_glass_density_g_per_cm3": [3.811, 3.707, 3.752, 3.784, 3.7, 3.736, 3.824, 3.743, 3.803, 3.775, 3.836, 3.752, 3.797, 3.695, 3.718, 3.758], "neighbours": {"Sc": {"O": {"number": 3.633, "distance_angstrom": 2.161}, "N": {"number": 1.895, "distance_angstrom": 2.25}}, "Si": {"O": {"number": 2.038, "distance_angstrom": 1.658}, "N": {"number": 1.965, "distance_angstrom": 1.721}}, "Sr": {"O": {"number": 5.185, "distance_angstrom": 2.694}, "N": {"number": 2.126, "distance_angstrom": 2.86}}, "Ta": {"O": {"number": 2.382, "distance_angstrom": 2.028}, "N": {"number": 2.726, "distance_angstrom": 2.014}}}, "small_cells": {"asked": 6, "relaxed": 6, "with_hse06": 6, "whose_relaxation_ended_early": 0, "with_crystalline_order": 0}, "run_times": ["a learned potential's quench at 7 K/ps in LAMMPS, 4 melts to a run, 4 runs (400 to 402 atoms): 2,667 to 4,783 s each on 4 vCPUs (AMD EPYC, Intel Xeon).", "a learned potential's quench of 6 small cells in LAMMPS (81 atoms): 256 s on 4 vCPUs (AMD EPYC).", "r²SCAN relaxation, 6 runs (78 to 81 atoms): 80 to 115 s each on 16 vCPUs (Intel Xeon).", "r²SCAN single point, 6 runs (78 to 81 atoms): 8 to 22 s each on 16 vCPUs (Intel Xeon).", "HSE06 single point, 6 runs (78 to 81 atoms): 22 to 30 s each on 16 vCPUs (Intel Xeon)."]}